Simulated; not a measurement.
{"formula": "TlAcTa2O7", "space_group": "P4/mmm", "property": "band gap", "method": {"name": "HSE06, without phonons or spin–orbit coupling, but for the values that name the coupling", "program": "dft", "known_error": "In our tests on 25 oxides of early transition metals to which it gave 2 to 4 eV, HSE06 missed the measured gap, mostly an edge of absorption, by 0.4 eV on average, and was usually too wide."}, "notes": ["The change that spin–orbit coupling makes to the gap is from HSE06 made self-consistent with it."], "values": {"band_gap_eV": 3.73, "gap_type": "indirect", "valence_top_at": "X", "conduction_bottom_at": "Z", "least_direct_gap_eV": 4.08, "least_direct_gap_at": "Z", "band_gap_with_spin_orbit_eV": 3.73, "least_direct_gap_with_spin_orbit_eV": 3.98}, "structure": {"cell": {"a": 3.89, "c": 11.292}, "sites": [["Tl", "1a", 0, 0, 0], ["Ac", "1b", 0, 0, 0.5], ["Ta", "2h", 0.5, 0.5, 0.2902], ["O", "1d", 0.5, 0.5, 0.5], ["O", "2h", 0.5, 0.5, 0.1325], ["O", "4i", 0, 0.5, 0.3276]], "relaxed_in": "r²SCAN", "starting_structure": "a calculated one from the Alexandria database"}, "ground_state": {"method": "r²SCAN", "program": "dft", "energy_above_hull_meV_per_atom": 41, "band_gap_eV": 2.87, "band_gap_with_spin_orbit_eV": 2.77, "magnetic_order": "none"}, "run_times": {"this_property": ["HSE06 single point with band energies, 2 runs (11 atoms): 9 s (18 k-points, bands at 2 k-points) and 16 s (50 k-points, bands at 4 k-points) on 16 vCPUs (Intel Xeon).", "HSE06+SOC single point with band energies (11 atoms, 18 k-points, bands at 2 k-points): 2.4 min on 32 vCPUs (Intel Xeon).", "Together these used 83 vCPU-minutes."]}}